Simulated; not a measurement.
{"material": "HfGa₃ on AlN(000-1)", "family": "contacts to nitride semiconductors", "design": {"semiconductor": "AlN", "face": "(000-1)", "contact": "HfGa3"}, "name": "HfGa₃ on AlN(000-1)", "semiconductor": "AlN", "semiconductor_face": "(000-1)", "contact": "HfGa3", "contact_structure": "relaxed from COD 1522705", "contact_space_group": "I4/mmm", "spin": "none, so any magnetic order is left out", "terminating_element": null, "segregated_element": null, "method": "Periodic cells of alternating semiconductor and contact, each with two interfaces and its own orientation of the contact, which takes the strain. The learned potential PET-MAD chose each cell's endings and arrangement. Our DFT code then relaxed all but the semiconductor's middle in r²SCAN (PAW, 480 eV). A barrier joins r²SCAN's Fermi level to the bulk's HSE06 band edges through the electrostatic potential in that middle, with spin–orbit coupling in the valence edge. It is the named face's, and the interface energy is the mean of that face's and the opposite one's. The interface energy is against the bulk semiconductor and the strained contact, whose strain energy is the learned potential's, at the chemical potentials given, which are in the middle of any range that is left free, and against the pure element for any added atoms. That with no reservoir has each cell at the potentials that favour it least, of those that the two crystals allow. A relaxation has settled once its forces are under 0.12 eV/Å and the next step promises under 0.03 eV, or once they are under 0.35 eV/Å and two steps have gained under 0.03 eV.", "check_against_measurements": {"summary": "This method failed its comparison with measurements on such contacts. Against published electron barriers of 13 contacts on GaN and AlN, it was 1.16 eV off (root mean square), though studies of n-type and p-type layers differ by more than that among themselves. Within one study, the difference between two contacts was 1.00 eV off, which is worse than the 0.42 eV of predicting none. AlGaN₂, BN, most compounds and interface energies are unchecked. That comparison came before the search was made to favour stoichiometric faces, and a rerun of most of its cases was still worse than predicting none. The calculated gaps of GaN and AlN are 3.15 and 5.61 eV, against a measured 3.43 (Liu et al., MRS Proceedings) and 6.02 (Physical Review B 82, 075208, 2010). So these values are this method's, and aren't known to be a real contact's.", "properties": {}}, "notes": ["on this polar face the barrier is rough, as the potential's slope in the semiconductor's middle is followed in a straight line to the face", "every interface is clean and at 0 K; the search lets the outer 3 to 4 Å of each crystal mix, which for a reactive metal can take up most or all of the contact, as that may be only 11 Å thick", "the search is short and can miss the lowest arrangement, and the barriers have no image lowering or band bending", "the k-mesh is shifted to leave out the zone's centre, so states at a band's very edge aren't sampled; a negative barrier means that the Fermi level lies in the band, and its size is rough", "VASP supplied the band edges' small steps from the k-mesh to the true extrema, and the spin–orbit shift", "in choosing the cells, any more or less N than a stoichiometric face has was priced at whichever end of the semiconductor's range of chemical potentials favours it least", "the search could add or remove outer atoms, so the element that meets the contact needn't be the one that usually ends this face"], "electron_barrier_eV": 2.26, "hole_barrier_eV": 3.35, "hse06_band_gap_eV": 5.61, "interface_energy_J_per_m2": 1.88, "interface_energy_with_no_reservoir_J_per_m2": 2.07, "values_are": "means over the cells", "cells_without_a_result": 0, "barrier_standard_error_eV": 0.16, "barrier_standard_error_is": "from these cells' scatter", "chemical_potentials_against_the_elements_eV": {"Al": -1.63, "N": -1.63, "Hf": -0.82, "Ga": -0.28}, "cells": [{"contact_face": "(001)", "contact_strains_percent": [2.5, -1.4], "area_angstrom2": 75.2, "formula": "Al81Ga54Hf15N81", "electron_barrier_eV": 2.25, "hole_barrier_eV": 3.36, "interface_energy_J_per_m2": 1.78, "rough_electron_barrier_at_the_opposite_face_eV": 2.71, "k_mesh": [6, 2, 1], "largest_force_eV_per_angstrom": 0.065, "relaxation_settled": true, "thickest_mixed_layer_angstrom": 0.0, "contact_atoms": 69, "contact_atoms_over_3.6_angstrom_from_the_semiconductors": 50, "structure_from_the_learned_potential": {"lattice_angstrom": [[4.659, 2.69, 0.0], [-9.318, 10.759, 0.0], [2.705, -1.588, 38.451]], "species": ["Ga", "Ga", "Ga", "Hf", "Ga", "Hf", "Ga", "Hf", "Hf", "Hf", "Ga", "Ga", "Ga", "Ga", "Ga", "Ga", "Ga", "Ga", "Ga", "Ga", "Al", "Al", "Al", "Al", "Al", "Al", "Al", "Al", "Al", "N", "N", "N", "N", "N", "N", "N", "N", "N", "Al", "Al", "Al", "Al", "Al", "Al", "Al", "Al", "Al", "N", "N", "N", "N", "N", "N", "N", "N", "N", "Al", "Al", "Al", "Al", "Al", "Al", "Al", "Al", "Al", "N", "N", "N", "N", "N", "N", "N", "N", "N", "Al", "Al", "Al", "Al", "Al", "Al", "Al", "Al", "Al", "N", "N", "N", "N", "N", "N", "N", "N", "N", "Al", "Al", "Al", "Al", "Al", "Al", "Al", "Al", "Al", "N", "N", "N", "N", "N", "N", "N", "N", "N", "Al", "Al", "Al", "Al", "Al", "Al", "Al", "Al", "Al", "N", "N", "N", "N", "N", "N", "N", "N", "N", "Al", "Al", "Al", "Al", "Al", "Al", "Al", "Al", "Al", "N", "N", "N", "N", "N", "N", "N", "N", "N", "Al", "Al", "Al", "Al", "Al", "Al", "Al", "Al", "Al", "N", "N", "N", "N", "N", "N", "N", "N", "N", "Al", "Al", "Al", "Al", "Al", "Al", "Al", "Al", "Al", "N", "N", "N", "N", "N", "N", "N", "N", "N", "Ga", "Ga", "Ga", "Ga", "Ga", "Ga", "Ga", "Ga", "Ga", "Hf", "Hf", "Hf", "Hf", "Hf", "Ga", "Ga", "Ga", "Ga", "Ga", "Ga", "Ga", "Ga", "Ga", "Ga", "Ga", "Ga", "Ga", "Ga", "Ga", "Hf", "Hf", "Hf", "Hf", "Hf", "Ga", "Ga", "Ga", "Ga", "Ga", "Ga", "Ga", "Ga", "Ga", "Ga", "Ga", "Ga", "Ga", "Ga", "Ga"], "cartesian_positions_angstrom": [[0.733, 1.813, -14.864], [-5.791, 7.736, -14.878], [1.664, 5.582, -14.847], [-3.461, 9.086, -15.113], [-2.063, 6.66, -14.827], [3.065, 3.158, -15.107], [-4.85, 11.504, -14.83], [-0.666, 4.236, -15.09], [-4.397, 5.316, -15.094], [-7.183, 10.159, -15.087], [-2.983, 10.948, -12.858], [-9.063, 10.725, -12.856], [-1.59, 8.499, -12.851], [-1.178, 2.394, -12.853], [-0.15, 6.063, -12.832], [1.224, 3.632, -12.823], [-2.558, 4.852, -12.83], [-3.97, 7.256, -12.828], [-6.694, 12.04, -12.801], [-5.309, 9.634, -12.802], [-4.65, 8.07, -10.268], [1.557, 2.697, -10.27], [-6.191, 10.771, -10.251], [-1.54, 2.677, -10.253], [-3.077, 5.37, -10.257], [0.005, 5.408, -10.258], [-1.557, 8.085, -10.254], [-3.105, 10.77, -10.25], [-9.304, 10.751, -10.248], [-0.004, 3.603, -9.675], [-4.646, 6.265, -9.675], [3.116, 3.571, -9.67], [-3.113, 8.978, -9.67], [-6.208, 8.966, -9.661], [1.556, 0.901, -9.66], [-3.089, 3.574, -9.657], [-1.555, 6.297, -9.656], [-4.651, 11.657, -9.65], [-0.0, 3.592, -7.749], [-4.655, 6.274, -7.748], [3.107, 3.582, -7.746], [-3.108, 8.969, -7.745], [-6.211, 8.966, -7.74], [1.554, 0.898, -7.74], [-3.101, 3.583, -7.743], [-1.554, 6.281, -7.743], [-4.657, 11.656, -7.736], [1.551, 2.692, -7.181], [-1.547, 2.686, -7.181], [-4.657, 8.067, -7.181], [-1.552, 8.074, -7.181], [-3.104, 5.377, -7.18], [-0.0, 5.383, -7.18], [-3.105, 10.759, -7.176], [0.001, 0.0, -7.176], [-6.211, 10.759, -7.177], [-6.212, 10.759, -5.262], [-4.657, 8.068, -5.264], [-3.104, 10.759, -5.262], [-3.104, 5.379, -5.264], [-1.552, 8.071, -5.265], [-1.551, 2.689, -5.265], [0.001, 5.38, -5.264], [0.001, 0.0, -5.262], [1.553, 2.691, -5.264], [1.553, 0.897, -4.688], [-6.211, 8.965, -4.688], [-4.659, 11.655, -4.688], [-4.658, 6.275, -4.689], [-3.106, 8.966, -4.688], [-3.106, 3.586, -4.69], [-1.552, 6.277, -4.69], [3.106, 3.586, -4.688], [0.0, 3.586, -4.689], [1.553, 0.897, -2.781], [-6.212, 8.966, -2.781], [-4.659, 11.656, -2.781], [-4.659, 6.276, -2.781], [-3.106, 8.966, -2.781], [-3.106, 3.586, -2.781], [-1.553, 6.276, -2.781], [3.106, 3.586, -2.781], [0.0, 3.586, -2.781], [-6.212, 10.759, -2.193], [-4.659, 8.069, -2.193], [-3.106, 10.759, -2.193], [-3.106, 5.38, -2.193], [-1.553, 8.069, -2.193], [-1.553, 2.69, -2.193], [0.0, 5.38, -2.193], [0.0, 0.0, -2.193], [1.553, 2.69, -2.193], [-6.212, 10.759, -0.294], [-4.659, 8.069, -0.294], [-3.106, 10.759, -0.294], [-3.106, 5.38, -0.294], [-1.553, 8.069, -0.294], [-1.553, 2.69, -0.294], [0.0, 5.38, -0.294], [0.0, 0.0, -0.294], [1.553, 2.69, -0.294], [1.553, 0.897, 0.294], [-6.212, 8.966, 0.294], [-4.659, 11.656, 0.294], [-4.659, 6.276, 0.294], [-3.106, 8.966, 0.294], [-3.106, 3.586, 0.294], [-1.553, 6.276, 0.294], [3.106, 3.586, 0.294], [0.0, 3.586, 0.294], [1.553, 0.897, 2.193], [-6.212, 8.966, 2.193], [-4.659, 11.656, 2.193], [-4.659, 6.276, 2.193], [-3.106, 8.966, 2.193], [-3.106, 3.586, 2.193], [-1.553, 6.276, 2.193], [3.106, 3.586, 2.193], [0.0, 3.586, 2.193], [-6.212, 10.759, 2.781], [-4.659, 8.069, 2.781], [-3.106, 10.759, 2.781], [-3.106, 5.38, 2.781], [-1.553, 8.069, 2.781], [-1.553, 2.69, 2.781], [0.0, 5.38, 2.781], [0.0, 0.0, 2.781], [1.553, 2.69, 2.781], [-6.211, 10.76, 4.674], [-4.657, 8.07, 4.673], [-3.105, 10.76, 4.676], [-3.106, 5.38, 4.672], [-1.552, 8.069, 4.671], [-1.552, 2.69, 4.673], [0.0, 5.378, 4.674], [0.0, -0.0, 4.674], [1.555, 2.688, 4.673], [1.551, 0.894, 5.284], [-6.21, 8.968, 5.279], [-4.66, 11.657, 5.288], [-4.661, 6.277, 5.28], [-3.104, 8.965, 5.281], [-3.106, 3.587, 5.276], [-1.555, 6.276, 5.276], [3.107, 3.585, 5.284], [0.003, 3.581, 5.278], [-1.557, 6.271, 7.16], [1.548, 6.282, 7.161], [-4.662, 6.277, 7.166], [-6.208, 8.97, 7.163], [-3.1, 8.959, 7.166], [0.002, 3.579, 7.163], [1.552, 0.897, 7.17], [-4.66, 11.661, 7.176], [3.105, 3.59, 7.171], [-0.002, 5.372, 7.756], [-3.113, 5.385, 7.779], [-1.547, 8.058, 7.789], [-6.214, 10.761, 7.792], [-4.658, 8.074, 7.781], [-3.101, 10.756, 7.771], [-1.559, 2.695, 7.779], [1.561, 2.684, 7.791], [4.657, 2.697, 7.808], [0.0, 5.36, 9.627], [-3.124, 5.39, 9.664], [-6.217, 10.752, 9.67], [-1.533, 8.036, 9.675], [-3.077, 10.738, 9.64], [-4.65, 8.078, 9.662], [1.562, 2.69, 9.672], [-1.567, 2.722, 9.66], [-0.008, 0.029, 9.692], [-1.554, 6.224, 10.266], [-4.666, 6.299, 10.277], [-4.647, 11.647, 10.238], [1.511, 6.295, 10.239], [0.01, 3.57, 10.242], [-6.21, 8.972, 10.27], [-3.077, 8.945, 10.258], [3.096, 3.63, 10.301], [-7.757, 11.655, 10.313], [-4.432, 11.628, 12.122], [-1.36, 5.9, 12.213], [1.285, 6.312, 12.214], [-4.888, 6.507, 12.232], [2.833, 3.932, 12.234], [-2.938, 8.885, 12.229], [0.123, 3.579, 12.226], [-6.28, 8.849, 12.254], [-7.783, 11.657, 12.281], [-0.742, 7.503, 14.364], [-1.673, 3.704, 14.343], [-4.508, 8.535, 14.41], [-8.111, 9.679, 14.418], [1.942, 2.61, 14.426], [-5.799, 11.031, 14.242], [-0.362, 1.228, 14.486], [-3.067, 6.142, 14.282], [-2.186, 9.902, 14.904], [0.642, 5.066, 14.922], [-1.263, 5.648, 16.677], [2.542, 4.48, 16.708], [-4.081, 10.501, 16.688], [-4.922, 6.648, 16.693], [-7.719, 11.526, 16.683], [-3.533, 4.34, 16.666], [0.159, 3.106, 16.706], [-6.337, 9.176, 16.706], [-2.642, 7.963, 16.683], [-5.412, 12.861, 16.65], [-2.151, 9.911, 18.888], [-3.08, 6.143, 18.878], [-0.288, 1.296, 18.894], [-5.871, 10.992, 18.892], [0.641, 5.07, 18.884], [-0.751, 7.491, 19.074], [-1.686, 3.723, 19.056], [-8.201, 9.646, 19.023], [-4.478, 8.565, 19.036], [2.04, 2.646, 19.058], [-2.624, 8.04, 21.158], [-3.54, 4.27, 21.165], [-5.398, 12.886, 21.165], [-6.35, 9.096, 21.164], [0.166, 3.173, 21.165], [-4.966, 6.7, 21.167], [-1.196, 5.605, 21.161], [-7.726, 11.525, 21.172], [-4.018, 10.45, 21.157], [2.478, 4.533, 21.166]]}, "structure_relaxed_in_r2scan": {"lattice_angstrom": [[4.659, 2.69, 0.0], [-9.318, 10.759, 0.0], [2.678, -1.589, 38.477]], "species": ["Ga", "Ga", "Ga", "Hf", "Ga", "Hf", "Ga", "Hf", "Hf", "Hf", "Ga", "Ga", "Ga", "Ga", "Ga", "Ga", "Ga", "Ga", "Ga", "Ga", "Al", "Al", "Al", "Al", "Al", "Al", "Al", "Al", "Al", "N", "N", "N", "N", "N", "N", "N", "N", "N", "Al", "Al", "Al", "Al", "Al", "Al", "Al", "Al", "Al", "N", "N", "N", "N", "N", "N", "N", "N", "N", "Al", "Al", "Al", "Al", "Al", "Al", "Al", "Al", "Al", "N", "N", "N", "N", "N", "N", "N", "N", "N", "Al", "Al", "Al", "Al", "Al", "Al", "Al", "Al", "Al", "N", "N", "N", "N", "N", "N", "N", "N", "N", "Al", "Al", "Al", "Al", "Al", "Al", "Al", "Al", "Al", "N", "N", "N", "N", "N", "N", "N", "N", "N", "Al", "Al", "Al", "Al", "Al", "Al", "Al", "Al", "Al", "N", "N", "N", "N", "N", "N", "N", "N", "N", "Al", "Al", "Al", "Al", "Al", "Al", "Al", "Al", "Al", "N", "N", "N", "N", "N", "N", "N", "N", "N", "Al", "Al", "Al", "Al", "Al", "Al", "Al", "Al", "Al", "N", "N", "N", "N", "N", "N", "N", "N", "N", "Al", "Al", "Al", "Al", "Al", "Al", "Al", "Al", "Al", "N", "N", "N", "N", "N", "N", "N", "N", "N", "Ga", "Ga", "Ga", "Ga", "Ga", "Ga", "Ga", "Ga", "Ga", "Hf", "Hf", "Hf", "Hf", "Hf", "Ga", "Ga", "Ga", "Ga", "Ga", "Ga", "Ga", "Ga", "Ga", "Ga", "Ga", "Ga", "Ga", "Ga", "Ga", "Hf", "Hf", "Hf", "Hf", "Hf", "Ga", "Ga", "Ga", "Ga", "Ga", "Ga", "Ga", "Ga", "Ga", "Ga", "Ga", "Ga", "Ga", "Ga", "Ga"], "cartesian_positions_angstrom": [[0.769, 1.824, -14.968], [-5.756, 7.757, -14.987], [1.676, 5.597, -14.891], [-3.42, 9.101, -15.123], [-2.04, 6.656, -14.887], [3.098, 3.181, -15.112], [-4.837, 11.513, -14.897], [-0.646, 4.229, -15.084], [-4.382, 5.33, -15.079], [-7.169, 10.16, -15.079], [-2.953, 10.961, -12.86], [-9.033, 10.733, -12.857], [-1.564, 8.519, -12.86], [-1.136, 2.397, -12.844], [-0.136, 6.07, -12.798], [1.278, 3.633, -12.84], [-2.543, 4.86, -12.795], [-3.939, 7.298, -12.84], [-6.66, 12.044, -12.767], [-5.272, 9.644, -12.796], [-4.645, 8.068, -10.286], [1.554, 2.704, -10.281], [-6.193, 10.782, -10.278], [-1.549, 2.672, -10.278], [-3.075, 5.358, -10.272], [-0.004, 5.416, -10.271], [-1.567, 8.077, -10.279], [-3.114, 10.767, -10.281], [-9.313, 10.748, -10.277], [-0.009, 3.605, -9.679], [-4.649, 6.262, -9.686], [3.112, 3.572, -9.663], [-3.112, 8.978, -9.665], [-6.208, 8.969, -9.678], [1.549, 0.904, -9.665], [-3.092, 3.568, -9.647], [-1.562, 6.296, -9.646], [-4.653, 11.658, -9.648], [-0.005, 3.592, -7.768], [-4.657, 6.27, -7.772], [3.107, 3.581, -7.762], [-3.109, 8.97, -7.764], [-6.212, 8.966, -7.768], [1.55, 0.899, -7.761], [-3.103, 3.579, -7.754], [-1.558, 6.282, -7.754], [-4.658, 11.656, -7.755], [1.548, 2.693, -7.174], [-1.549, 2.685, -7.169], [-4.66, 8.065, -7.179], [-1.555, 8.076, -7.17], [-3.108, 5.377, -7.169], [-0.004, 5.381, -7.167], [-3.105, 10.76, -7.169], [0.0, -0.0, -7.166], [-6.214, 10.758, -7.172], [-6.213, 10.758, -5.272], [-4.66, 8.068, -5.275], [-3.106, 10.759, -5.271], [-3.108, 5.379, -5.27], [-1.554, 8.072, -5.272], [-1.552, 2.688, -5.27], [-0.002, 5.379, -5.269], [-0.001, 0.0, -5.269], [1.551, 2.691, -5.272], [1.553, 0.897, -4.68], [-6.212, 8.966, -4.68], [-4.659, 11.655, -4.68], [-4.66, 6.277, -4.679], [-3.108, 8.966, -4.68], [-3.106, 3.586, -4.68], [-1.555, 6.277, -4.68], [3.104, 3.585, -4.679], [-0.001, 3.586, -4.678], [1.553, 0.897, -2.781], [-6.212, 8.966, -2.781], [-4.659, 11.656, -2.781], [-4.659, 6.276, -2.781], [-3.106, 8.966, -2.781], [-3.106, 3.586, -2.781], [-1.553, 6.276, -2.781], [3.106, 3.586, -2.781], [0.0, 3.586, -2.781], [-6.212, 10.759, -2.193], [-4.659, 8.069, -2.193], [-3.106, 10.759, -2.193], [-3.106, 5.38, -2.193], [-1.553, 8.069, -2.193], [-1.553, 2.69, -2.193], [0.0, 5.38, -2.193], [0.0, 0.0, -2.193], [1.553, 2.69, -2.193], [-6.212, 10.759, -0.294], [-4.659, 8.069, -0.294], [-3.106, 10.759, -0.294], [-3.106, 5.38, -0.294], [-1.553, 8.069, -0.294], [-1.553, 2.69, -0.294], [0.0, 5.38, -0.294], [0.0, 0.0, -0.294], [1.553, 2.69, -0.294], [1.553, 0.897, 0.294], [-6.212, 8.966, 0.294], [-4.659, 11.656, 0.294], [-4.659, 6.276, 0.294], [-3.106, 8.966, 0.294], [-3.106, 3.586, 0.294], [-1.553, 6.276, 0.294], [3.106, 3.586, 0.294], [0.0, 3.586, 0.294], [1.553, 0.897, 2.193], [-6.212, 8.966, 2.193], [-4.659, 11.656, 2.193], [-4.659, 6.276, 2.193], [-3.106, 8.966, 2.193], [-3.106, 3.586, 2.193], [-1.553, 6.276, 2.193], [3.106, 3.586, 2.193], [0.0, 3.586, 2.193], [-6.212, 10.759, 2.781], [-4.659, 8.069, 2.781], [-3.106, 10.759, 2.781], [-3.106, 5.38, 2.781], [-1.553, 8.069, 2.781], [-1.553, 2.69, 2.781], [0.0, 5.38, 2.781], [0.0, 0.0, 2.781], [1.553, 2.69, 2.781], [-6.211, 10.76, 4.68], [-4.658, 8.07, 4.68], [-3.106, 10.759, 4.683], [-3.107, 5.38, 4.678], [-1.552, 8.068, 4.677], [-1.553, 2.689, 4.681], [0.001, 5.378, 4.68], [-0.001, -0.001, 4.678], [1.553, 2.687, 4.68], [1.551, 0.893, 5.276], [-6.211, 8.969, 5.27], [-4.66, 11.658, 5.279], [-4.66, 6.277, 5.268], [-3.104, 8.964, 5.271], [-3.106, 3.588, 5.269], [-1.553, 6.275, 5.266], [3.106, 3.583, 5.274], [0.003, 3.582, 5.269], [-1.554, 6.271, 7.164], [1.549, 6.283, 7.169], [-4.66, 6.277, 7.166], [-6.207, 8.97, 7.167], [-3.098, 8.957, 7.171], [0.002, 3.577, 7.167], [1.551, 0.893, 7.174], [-4.659, 11.66, 7.18], [3.106, 3.586, 7.174], [-0.001, 5.369, 7.74], [-3.111, 5.389, 7.759], [-1.543, 8.058, 7.765], [-6.214, 10.763, 7.772], [-4.66, 8.072, 7.754], [-3.101, 10.757, 7.749], [-1.558, 2.69, 7.753], [1.56, 2.681, 7.767], [4.656, 2.694, 7.793], [0.001, 5.358, 9.632], [-3.119, 5.397, 9.669], [-6.214, 10.752, 9.674], [-1.53, 8.039, 9.673], [-3.077, 10.738, 9.636], [-4.652, 8.078, 9.656], [1.556, 2.682, 9.668], [-1.567, 2.714, 9.652], [-0.009, 0.019, 9.702], [-1.546, 6.234, 10.239], [-4.663, 6.302, 10.252], [-4.644, 11.642, 10.222], [1.524, 6.299, 10.193], [0.005, 3.559, 10.204], [-6.208, 8.974, 10.226], [-3.082, 8.942, 10.205], [3.09, 3.62, 10.266], [-7.757, 11.652, 10.283], [-4.361, 11.599, 12.123], [-1.258, 5.969, 12.195], [1.364, 6.304, 12.187], [-4.949, 6.499, 12.217], [2.732, 3.856, 12.198], [-2.976, 8.93, 12.201], [0.059, 3.595, 12.209], [-6.27, 8.869, 12.229], [-7.739, 11.634, 12.263], [-0.732, 7.527, 14.342], [-1.669, 3.725, 14.338], [-4.521, 8.564, 14.375], [-8.062, 9.722, 14.394], [1.895, 2.61, 14.397], [-5.768, 11.087, 14.198], [-0.391, 1.218, 14.262], [-3.06, 6.172, 14.091], [-2.184, 9.902, 14.813], [0.643, 5.1, 14.781], [-1.259, 5.657, 16.66], [2.534, 4.492, 16.674], [-4.061, 10.512, 16.679], [-4.903, 6.65, 16.661], [-7.745, 11.548, 16.666], [-3.521, 4.307, 16.679], [0.135, 3.159, 16.694], [-6.319, 9.164, 16.697], [-2.638, 7.987, 16.677], [-5.413, 12.882, 16.624], [-2.145, 9.929, 18.876], [-3.081, 6.154, 18.876], [-0.3, 1.316, 18.877], [-5.877, 11.0, 18.876], [0.633, 5.077, 18.884], [-0.752, 7.502, 18.987], [-1.695, 3.732, 18.975], [-8.208, 9.663, 18.98], [-4.476, 8.577, 18.938], [2.034, 2.654, 18.969], [-2.621, 8.049, 21.145], [-3.54, 4.269, 21.144], [-5.409, 12.895, 21.157], [-6.349, 9.099, 21.143], [0.159, 3.19, 21.163], [-4.959, 6.707, 21.145], [-1.204, 5.612, 21.161], [-7.735, 11.542, 21.147], [-4.016, 10.458, 21.149], [2.48, 4.535, 21.167]]}}, {"contact_face": "(110)", "contact_strains_percent": [3.3, -1.4], "area_angstrom2": 25.1, "formula": "Al27Ga14Hf5N27", "electron_barrier_eV": 1.99, "hole_barrier_eV": 3.62, "interface_energy_J_per_m2": 2.09, "rough_electron_barrier_at_the_opposite_face_eV": 2.06, "k_mesh": [6, 6, 1], "largest_force_eV_per_angstrom": 0.119, "relaxation_settled": true, "thickest_mixed_layer_angstrom": 0.0, "contact_atoms": 19, "contact_atoms_over_3.6_angstrom_from_the_semiconductors": 13, "structure_from_the_learned_potential": {"lattice_angstrom": [[4.659, 2.69, 0.0], [-4.659, 2.69, 0.0], [2.358, 0.415, 36.376]], "species": ["Ga", "Ga", "Hf", "Ga", "Ga", "Ga", "Al", "Al", "Al", "N", "N", "N", "Al", "Al", "Al", "N", "N", "N", "Al", "Al", "Al", "N", "N", "N", "Al", "Al", "Al", "N", "N", "N", "Al", "Al", "Al", "N", "N", "N", "Al", "Al", "Al", "N", "N", "N", "Al", "Al", "Al", "N", "N", "N", "Al", "Al", "Al", "N", "N", "N", "Al", "Al", "Al", "N", "N", "N", "Hf", "Ga", "Ga", "Hf", "Ga", "Ga", "Ga", "Hf", "Ga", "Ga", "Ga", "Hf", "Ga"], "cartesian_positions_angstrom": [[0.824, 4.045, -15.143], [3.168, 2.699, -15.143], [0.836, 1.332, -13.646], [-1.487, 2.669, -13.224], [0.85, 4.012, -12.596], [3.176, 2.662, -12.596], [-1.558, 2.693, -10.213], [0.004, 5.365, -10.255], [1.566, 2.695, -10.259], [-3.109, 3.589, -9.696], [-1.542, 0.905, -9.667], [-0.002, 3.572, -9.666], [-3.109, 3.589, -7.737], [-1.55, 0.896, -7.726], [0.002, 3.584, -7.725], [1.555, 2.688, -7.182], [-4.655, 2.689, -7.182], [-1.556, 2.691, -7.185], [-1.553, 2.69, -5.258], [0.002, -0.0, -5.258], [1.554, 2.688, -5.257], [1.553, 0.896, -4.692], [-1.552, 0.896, -4.695], [0.0, 3.585, -4.695], [1.553, 0.897, -2.781], [-1.553, 0.897, -2.781], [0.0, 3.586, -2.781], [-1.553, 2.69, -2.193], [0.0, 0.0, -2.193], [1.553, 2.69, -2.193], [-1.553, 2.69, -0.294], [0.0, 0.0, -0.294], [1.553, 2.69, -0.294], [1.553, 0.897, 0.294], [-1.553, 0.897, 0.294], [0.0, 3.586, 0.294], [1.553, 0.897, 2.193], [-1.553, 0.897, 2.193], [0.0, 3.586, 2.193], [-1.553, 2.69, 2.781], [0.0, 0.0, 2.781], [1.553, 2.69, 2.781], [-1.552, 2.688, 4.669], [0.002, 0.001, 4.669], [1.553, 2.691, 4.669], [1.556, 0.898, 5.285], [-1.553, 0.892, 5.284], [-0.003, 3.588, 5.284], [3.106, 3.576, 7.162], [-0.009, 3.592, 7.162], [1.562, 0.902, 7.163], [-1.552, 2.668, 7.787], [-4.64, 2.7, 7.788], [1.534, 2.701, 7.787], [-1.554, 2.585, 9.655], [0.091, 0.054, 9.656], [1.466, 2.741, 9.656], [-0.094, 3.641, 10.317], [1.647, 0.954, 10.315], [3.104, 3.476, 10.322], [-1.527, 4.464, 11.715], [-1.474, 1.775, 13.266], [-3.776, 3.127, 13.269], [0.872, 3.099, 14.522], [-1.398, 4.547, 14.512], [-1.454, 1.782, 15.929], [-3.781, 3.126, 15.929], [-1.465, 4.454, 17.29], [0.909, 3.183, 17.26], [-3.792, 3.12, 18.581], [-1.452, 1.775, 18.581], [0.868, 3.099, 20.007], [-1.43, 4.496, 20.031]]}, "structure_relaxed_in_r2scan": {"lattice_angstrom": [[4.659, 2.69, 0.0], [-4.659, 2.69, 0.0], [1.603, 0.603, 36.32]], "species": ["Ga", "Ga", "Hf", "Ga", "Ga", "Ga", "Al", "Al", "Al", "N", "N", "N", "Al", "Al", "Al", "N", "N", "N", "Al", "Al", "Al", "N", "N", "N", "Al", "Al", "Al", "N", "N", "N", "Al", "Al", "Al", "N", "N", "N", "Al", "Al", "Al", "N", "N", "N", "Al", "Al", "Al", "N", "N", "N", "Al", "Al", "Al", "N", "N", "N", "Al", "Al", "Al", "N", "N", "N", "Hf", "Ga", "Ga", "Hf", "Ga", "Ga", "Ga", "Hf", "Ga", "Ga", "Ga", "Hf", "Ga"], "cartesian_positions_angstrom": [[1.665, 3.812, -15.149], [4.009, 2.478, -15.181], [1.644, 1.146, -13.579], [-0.706, 2.448, -13.396], [1.648, 3.838, -12.582], [3.959, 2.437, -12.672], [-1.588, 2.679, -10.283], [-0.007, 5.359, -10.256], [1.563, 2.715, -10.278], [-3.116, 3.597, -9.692], [-1.546, 0.909, -9.634], [-0.03, 3.557, -9.664], [-3.109, 3.589, -7.768], [-1.553, 0.898, -7.747], [-0.01, 3.576, -7.762], [1.548, 2.687, -7.172], [-4.656, 2.684, -7.176], [-1.563, 2.691, -7.166], [-1.557, 2.69, -5.268], [0.001, -0.003, -5.273], [1.551, 2.687, -5.271], [1.55, 0.896, -4.678], [-1.553, 0.895, -4.682], [-0.001, 3.585, -4.68], [1.553, 0.897, -2.781], [-1.553, 0.897, -2.781], [0.0, 3.586, -2.781], [-1.553, 2.69, -2.193], [0.0, 0.0, -2.193], [1.553, 2.69, -2.193], [-1.553, 2.69, -0.294], [0.0, 0.0, -0.294], [1.553, 2.69, -0.294], [1.553, 0.897, 0.294], [-1.553, 0.897, 0.294], [0.0, 3.586, 0.294], [1.553, 0.897, 2.193], [-1.553, 0.897, 2.193], [0.0, 3.586, 2.193], [-1.553, 2.69, 2.781], [0.0, 0.0, 2.781], [1.553, 2.69, 2.781], [-1.552, 2.69, 4.679], [0.0, 0.0, 4.679], [1.555, 2.689, 4.68], [1.555, 0.897, 5.27], [-1.551, 0.896, 5.27], [-0.0, 3.587, 5.266], [3.108, 3.575, 7.168], [-0.008, 3.593, 7.162], [1.565, 0.902, 7.168], [-1.548, 2.669, 7.753], [-4.638, 2.698, 7.754], [1.534, 2.703, 7.749], [-1.551, 2.595, 9.646], [0.09, 0.05, 9.648], [1.472, 2.737, 9.644], [-0.089, 3.638, 10.273], [1.652, 0.955, 10.249], [3.104, 3.478, 10.251], [-1.515, 4.487, 11.742], [-1.433, 1.785, 13.232], [-3.768, 3.101, 13.183], [0.932, 3.077, 14.399], [-1.367, 4.484, 14.502], [-1.396, 1.751, 15.841], [-3.718, 3.094, 15.819], [-1.401, 4.43, 17.25], [0.934, 3.098, 17.166], [-3.731, 3.087, 18.472], [-1.399, 1.741, 18.5], [0.92, 3.087, 19.937], [-1.406, 4.433, 19.991]]}}, {"contact_face": "(001)", "contact_strains_percent": [-1.4, -5.1], "area_angstrom2": 41.8, "formula": "Al45Ga31Hf9N45", "electron_barrier_eV": 2.54, "hole_barrier_eV": 3.07, "interface_energy_J_per_m2": 1.77, "rough_electron_barrier_at_the_opposite_face_eV": 2.62, "k_mesh": [6, 4, 1], "largest_force_eV_per_angstrom": 0.113, "relaxation_settled": true, "thickest_mixed_layer_angstrom": 0.0, "contact_atoms": 40, "contact_atoms_over_3.6_angstrom_from_the_semiconductors": 29, "structure_from_the_learned_potential": {"lattice_angstrom": [[4.659, 2.69, 0.0], [-6.212, 5.38, 0.0], [1.623, 0.55, 38.651]], "species": ["Ga", "Ga", "Hf", "Ga", "Hf", "Hf", "Ga", "Ga", "Ga", "Ga", "Ga", "Ga", "Al", "Al", "Al", "Al", "Al", "N", "N", "N", "N", "N", "Al", "Al", "Al", "Al", "Al", "N", "N", "N", "N", "N", "Al", "Al", "Al", "Al", "Al", "N", "N", "N", "N", "N", "Al", "Al", "Al", "Al", "Al", "N", "N", "N", "N", "N", "Al", "Al", "Al", "Al", "Al", "N", "N", "N", "N", "N", "Al", "Al", "Al", "Al", "Al", "N", "N", "N", "N", "N", "Al", "Al", "Al", "Al", "Al", "N", "N", "N", "N", "N", "Al", "Al", "Al", "Al", "Al", "N", "N", "N", "N", "N", "Al", "Al", "Al", "Al", "Al", "N", "N", "N", "N", "N", "Ga", "Ga", "Ga", "Ga", "Hf", "Ga", "Ga", "Hf", "Hf", "Ga", "Ga", "Ga", "Ga", "Ga", "Ga", "Ga", "Ga", "Ga", "Ga", "Hf", "Hf", "Hf", "Ga", "Ga", "Ga", "Ga", "Ga", "Ga"], "cartesian_positions_angstrom": [[-2.432, 7.354, -15.007], [0.154, 2.86, -14.901], [-4.754, 6.0, -15.187], [-3.475, 3.761, -14.764], [2.472, 4.218, -15.168], [-1.15, 5.1, -15.147], [1.937, 2.415, -12.877], [-2.97, 5.569, -12.849], [-1.621, 3.3, -12.83], [-0.372, 1.045, -12.859], [0.673, 4.678, -12.802], [-0.653, 6.918, -12.814], [-1.542, 8.069, -10.263], [1.556, 2.69, -10.257], [0.027, 5.383, -10.243], [-1.546, 2.709, -10.251], [-3.1, 5.379, -10.24], [3.107, 3.594, -9.683], [-1.544, 6.272, -9.666], [1.555, 0.895, -9.67], [0.01, 3.583, -9.656], [-3.1, 3.596, -9.646], [3.106, 3.588, -7.748], [-1.552, 6.275, -7.739], [1.551, 0.896, -7.743], [0.001, 3.584, -7.738], [-3.106, 3.587, -7.732], [4.657, 2.69, -7.184], [1.556, 2.689, -7.182], [-3.107, 5.382, -7.178], [-1.552, 2.687, -7.178], [-0.0, 5.378, -7.177], [-3.105, 5.38, -5.261], [-1.551, 2.688, -5.261], [0.0, 5.379, -5.26], [0.0, 0.0, -5.264], [1.555, 2.689, -5.263], [1.552, 0.896, -4.69], [-3.106, 3.586, -4.69], [-1.553, 6.277, -4.689], [3.106, 3.585, -4.689], [0.001, 3.585, -4.69], [1.553, 0.897, -2.781], [-3.106, 3.586, -2.781], [-1.553, 6.276, -2.781], [3.106, 3.586, -2.781], [0.0, 3.586, -2.781], [-3.106, 5.38, -2.193], [-1.553, 2.69, -2.193], [0.0, 5.38, -2.193], [0.0, 0.0, -2.193], [1.553, 2.69, -2.193], [-3.106, 5.38, -0.294], [-1.553, 2.69, -0.294], [0.0, 5.38, -0.294], [0.0, 0.0, -0.294], [1.553, 2.69, -0.294], [1.553, 0.897, 0.294], [-3.106, 3.586, 0.294], [-1.553, 6.276, 0.294], [3.106, 3.586, 0.294], [0.0, 3.586, 0.294], [1.553, 0.897, 2.193], [-3.106, 3.586, 2.193], [-1.553, 6.276, 2.193], [3.106, 3.586, 2.193], [0.0, 3.586, 2.193], [-3.106, 5.38, 2.781], [-1.553, 2.69, 2.781], [0.0, 5.38, 2.781], [0.0, 0.0, 2.781], [1.553, 2.69, 2.781], [-3.103, 5.379, 4.672], [-1.552, 2.691, 4.672], [0.0, 5.379, 4.675], [0.001, -0.001, 4.675], [1.553, 2.691, 4.675], [1.556, 0.895, 5.276], [-3.105, 3.586, 5.281], [-1.553, 6.273, 5.284], [3.106, 3.589, 5.276], [-0.002, 3.587, 5.284], [-4.658, 6.273, 7.161], [3.104, 3.589, 7.162], [-3.104, 3.588, 7.166], [-1.551, 6.274, 7.173], [-0.002, 3.589, 7.173], [1.553, 2.687, 7.765], [-0.002, 0.001, 7.765], [0.011, 5.385, 7.787], [-3.108, 5.374, 7.795], [-1.558, 2.69, 7.797], [1.544, 2.695, 9.641], [-1.552, 8.058, 9.641], [0.007, 5.382, 9.668], [-3.101, 5.393, 9.677], [-1.536, 2.685, 9.68], [-1.547, 6.284, 10.238], [0.011, 3.586, 10.241], [1.534, 0.904, 10.245], [3.104, 3.564, 10.247], [-3.091, 3.594, 10.377], [1.459, 1.053, 12.19], [3.186, 3.422, 12.195], [-1.426, 6.03, 12.235], [-0.149, 3.819, 12.242], [-3.056, 3.616, 12.463], [-5.209, 4.778, 14.19], [1.534, 3.863, 14.204], [-0.46, 1.938, 14.39], [-3.209, 6.693, 14.389], [-1.783, 4.346, 14.879], [3.59, 2.979, 16.652], [-3.715, 4.757, 16.685], [0.012, 3.847, 16.674], [1.269, 1.614, 16.652], [-1.322, 6.154, 16.673], [-2.391, 2.471, 16.685], [-0.557, 2.063, 18.894], [-3.148, 6.55, 18.875], [0.484, 5.656, 19.348], [-1.846, 4.311, 18.924], [1.76, 3.43, 18.916], [-5.465, 5.186, 18.915], [-2.341, 2.508, 21.265], [1.267, 1.635, 21.204], [-1.372, 6.105, 21.254], [-0.069, 3.828, 21.264], [3.594, 2.972, 21.205], [-3.647, 4.794, 21.254]]}, "structure_relaxed_in_r2scan": {"lattice_angstrom": [[4.659, 2.69, 0.0], [-6.212, 5.38, 0.0], [1.62, 0.516, 38.664]], "species": ["Ga", "Ga", "Hf", "Ga", "Hf", "Hf", "Ga", "Ga", "Ga", "Ga", "Ga", "Ga", "Al", "Al", "Al", "Al", "Al", "N", "N", "N", "N", "N", "Al", "Al", "Al", "Al", "Al", "N", "N", "N", "N", "N", "Al", "Al", "Al", "Al", "Al", "N", "N", "N", "N", "N", "Al", "Al", "Al", "Al", "Al", "N", "N", "N", "N", "N", "Al", "Al", "Al", "Al", "Al", "N", "N", "N", "N", "N", "Al", "Al", "Al", "Al", "Al", "N", "N", "N", "N", "N", "Al", "Al", "Al", "Al", "Al", "N", "N", "N", "N", "N", "Al", "Al", "Al", "Al", "Al", "N", "N", "N", "N", "N", "Al", "Al", "Al", "Al", "Al", "N", "N", "N", "N", "N", "Ga", "Ga", "Ga", "Ga", "Hf", "Ga", "Ga", "Hf", "Hf", "Ga", "Ga", "Ga", "Ga", "Ga", "Ga", "Ga", "Ga", "Ga", "Ga", "Hf", "Hf", "Hf", "Ga", "Ga", "Ga", "Ga", "Ga", "Ga"], "cartesian_positions_angstrom": [[-2.436, 7.376, -14.884], [0.128, 2.879, -14.948], [-4.757, 6.03, -15.182], [-3.502, 3.765, -14.89], [2.46, 4.217, -15.161], [-1.182, 5.119, -15.153], [1.925, 2.449, -12.845], [-2.971, 5.566, -12.83], [-1.645, 3.307, -12.816], [-0.342, 1.077, -12.84], [0.646, 4.711, -12.804], [-0.614, 6.952, -12.801], [-1.532, 8.074, -10.284], [1.559, 2.679, -10.274], [0.027, 5.374, -10.273], [-1.552, 2.719, -10.276], [-3.11, 5.375, -10.262], [3.112, 3.596, -9.694], [-1.546, 6.273, -9.683], [1.557, 0.894, -9.651], [0.012, 3.578, -9.658], [-3.108, 3.592, -9.644], [3.108, 3.588, -7.776], [-1.55, 6.274, -7.769], [1.554, 0.894, -7.756], [0.004, 3.583, -7.76], [-3.106, 3.586, -7.753], [4.656, 2.688, -7.176], [1.56, 2.689, -7.17], [-3.102, 5.381, -7.166], [-1.551, 2.687, -7.17], [-0.002, 5.376, -7.168], [-3.105, 5.38, -5.269], [-1.552, 2.687, -5.27], [-0.0, 5.378, -5.269], [-0.001, -0.001, -5.273], [1.555, 2.69, -5.271], [1.552, 0.896, -4.682], [-3.105, 3.586, -4.681], [-1.552, 6.276, -4.68], [3.107, 3.585, -4.68], [0.001, 3.585, -4.681], [1.553, 0.897, -2.781], [-3.106, 3.586, -2.781], [-1.553, 6.276, -2.781], [3.106, 3.586, -2.781], [0.0, 3.586, -2.781], [-3.106, 5.38, -2.193], [-1.553, 2.69, -2.193], [0.0, 5.38, -2.193], [0.0, 0.0, -2.193], [1.553, 2.69, -2.193], [-3.106, 5.38, -0.294], [-1.553, 2.69, -0.294], [0.0, 5.38, -0.294], [0.0, 0.0, -0.294], [1.553, 2.69, -0.294], [1.553, 0.897, 0.294], [-3.106, 3.586, 0.294], [-1.553, 6.276, 0.294], [3.106, 3.586, 0.294], [0.0, 3.586, 0.294], [1.553, 0.897, 2.193], [-3.106, 3.586, 2.193], [-1.553, 6.276, 2.193], [3.106, 3.586, 2.193], [0.0, 3.586, 2.193], [-3.106, 5.38, 2.781], [-1.553, 2.69, 2.781], [0.0, 5.38, 2.781], [0.0, 0.0, 2.781], [1.553, 2.69, 2.781], [-3.104, 5.381, 4.678], [-1.552, 2.692, 4.678], [-0.001, 5.38, 4.682], [0.001, -0.001, 4.682], [1.552, 2.692, 4.683], [1.556, 0.896, 5.268], [-3.105, 3.588, 5.27], [-1.554, 6.274, 5.279], [3.107, 3.591, 5.268], [-0.003, 3.588, 5.279], [-4.654, 6.274, 7.164], [3.106, 3.594, 7.164], [-3.105, 3.589, 7.168], [-1.552, 6.275, 7.184], [-0.002, 3.59, 7.184], [1.558, 2.689, 7.74], [0.001, 0.007, 7.742], [0.012, 5.388, 7.768], [-3.109, 5.372, 7.78], [-1.563, 2.693, 7.778], [1.549, 2.696, 9.632], [-1.552, 8.067, 9.636], [0.008, 5.387, 9.679], [-3.102, 5.392, 9.69], [-1.543, 2.691, 9.688], [-1.547, 6.295, 10.187], [0.016, 3.585, 10.182], [1.534, 0.91, 10.219], [3.105, 3.568, 10.216], [-3.095, 3.596, 10.356], [1.455, 1.151, 12.165], [3.255, 3.382, 12.166], [-1.465, 6.008, 12.203], [-0.181, 3.795, 12.2], [-3.068, 3.603, 12.48], [-5.202, 4.807, 14.129], [1.559, 3.85, 14.149], [-0.444, 1.947, 14.338], [-3.192, 6.705, 14.336], [-1.689, 4.399, 14.791], [3.582, 2.985, 16.633], [-3.715, 4.732, 16.665], [0.006, 3.833, 16.67], [1.27, 1.595, 16.638], [-1.326, 6.144, 16.667], [-2.408, 2.478, 16.677], [-0.575, 2.045, 18.974], [-3.173, 6.537, 18.957], [0.468, 5.641, 19.082], [-1.863, 4.296, 18.919], [1.747, 3.405, 18.92], [-5.493, 5.177, 18.913], [-2.385, 2.495, 21.242], [1.251, 1.606, 21.225], [-1.358, 6.093, 21.231], [-0.075, 3.836, 21.243], [3.581, 2.954, 21.225], [-3.667, 4.753, 21.239]]}}], "notes_on_the_results": {"notes": ["the search could add or remove atoms at the chemical potentials given, as if from a reservoir, and the interface energy includes what that gained; had the two crystals been their only source, with pure elements left over, the same cells would give 2.07 J/m², or less if those elements reacted in turn"]}, "run_times": ["structure search with the learned potential PET-MAD, 3 runs (73 to 231 atoms): 410 to 1,369 s each on 16 vCPUs (AMD EPYC, Intel Xeon).", "r²SCAN relaxation in our DFT code, 3 runs (73 to 231 atoms): 179 to 633 s each on 16 vCPUs (AMD EPYC).", "r²SCAN single point in our DFT code (231 atoms): 1,781 s on 16 vCPUs (AMD EPYC).", "r²SCAN single point in our DFT code, 2 runs (73 to 130 atoms): 51 to 127 s each on 16 vCPUs (AMD EPYC)."]}